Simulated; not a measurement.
{"formula": "La2ZrPt3Ge4", "space_group": "P-4m2", "property": "band gap", "method": {"name": "HSE06, without phonons or spin–orbit coupling", "program": "dft", "known_error": "In our tests HSE06 closed several narrow gaps, of up to 0.3 eV, and an optical one of 0.75 eV. A zero can also be false where the real crystal has a lower symmetry."}, "values": {"band_gap_eV": 0.0, "band_gap_with_spin_orbit_eV": null}, "structure": {"cell": {"a": 4.333, "c": 10.855}, "sites": [["La", "2g", 0, 0.5, 0.2664], ["Zr", "1a", 0, 0, 0], ["Pt", "1b", 0.5, 0.5, 0], ["Pt", "2g", 0, 0.5, 0.617], ["Ge", "1c", 0.5, 0.5, 0.5], ["Ge", "1d", 0, 0, 0.5], ["Ge", "2g", 0, 0.5, 0.8506]], "relaxed_in": "r²SCAN", "starting_structure": "a calculated one from the Alexandria database"}, "ground_state": {"method": "r²SCAN", "program": "dft", "energy_above_hull_meV_per_atom": 71, "band_gap_eV": 0.0, "band_gap_with_spin_orbit_eV": 0.0, "magnetic_order": "none"}, "notes_on_the_results": {"notes": ["HSE06 with spin–orbit coupling wasn't run, since so plain a metal would have no gap with it either."]}, "run_times": {"this_property": ["HSE06 single point with band energies (10 atoms, 147 k-points, bands at 8 k-points): 57 s on 16 vCPUs (AMD EPYC)."]}}